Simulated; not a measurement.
{"formula": "YSnOSe2", "space_group": "P4/nmm", "property": "Mössbauer parameters", "of": {"nucleus": "119Sn"}, "method": {"name": "r²SCAN+rVV10", "program": "dft", "known_error": "In our tests its isomer shifts missed 27 measured ones by 0.12 mm/s on average, and its splittings were typically a quarter off, and too large for tin(II)."}, "notes": ["The parameters are for atoms at rest. Velocities are for the γ ray of 23.87 keV. The splitting has the sign of eQVzz, for the excited level's tabulated quadrupole moment Q of −132 mb (Stone, IAEA, INDC(NDS)-0833, 2021).", "The isomer shift is against CaSnO₃ or SnO₂, from the density at the nucleus by a straight line that is fitted to the measured shifts of 27 sites. How well it ranks similar crystals hasn't been tested.", "Spin–orbit coupling is left out, which can move the gradients at and beside Sn. In our tests it moved some heavy elements' by next to nothing, and Bi's in Bi₂Se₃ by over half."], "structure": {"origin_choice": 2, "cell": {"a": 3.862, "c": 14.909}, "sites": [["Y", "2c", 0.25, 0.25, 0.0755], ["Sn", "2c", 0.25, 0.25, 0.6495], ["O", "2a", 0.75, 0.25, 0], ["Se", "2c", 0.25, 0.25, 0.3972], ["Se", "2c", 0.25, 0.25, 0.8196]], "relaxed_in": "r²SCAN+rVV10", "starting_structure": "a calculated one from the Alexandria database"}, "values": {"sites": {"Sn": {"isomer_shift_mm_per_s": 2.49, "quadrupole_splitting_mm_per_s": 1.09, "Vzz_1e21_V_per_m2": -13.2, "asymmetry": 0, "Vzz_axis": "along c (towards a neighbouring Se)"}}}, "ground_state": {"method": "r²SCAN+rVV10", "program": "dft", "energy_above_hull_meV_per_atom": 34, "magnetic_order": "none"}, "notes_on_the_results": {"notes": ["By Löwdin's projections, Sn's valence shell holds 1.54 s and 1.96 p electrons, of which the p orbital along the axis of Vzz holds 0.70 electrons, and the two across it 0.63 each on average. These counts move charge from anions to cations, so they compare only between sites with like neighbours, and to about 0.03 electron. In our tests an imbalance of under 0.2 electron followed the gradient poorly. In a few test crystals an s electron was worth about +3.6 mm/s of shift, and a p electron −0.4."]}, "run_times": {"this_property": ["r²SCAN+rVV10 single point with electric field gradients, 2 runs (10 atoms): 10 s (864 k-points) and 17 s (1,800 k-points) on 16 vCPUs (AMD EPYC).", "r²SCAN+rVV10 single point (10 atoms, 392 k-points): 33 s on 4 vCPUs (AMD EPYC).", "Together these used 9.4 vCPU-minutes."]}}